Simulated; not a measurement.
{"formula": "C12H16N2O4S2", "space_group": "P2_1", "property": "spin–orbit splittings at the band edges", "method": {"name": "r²SCAN with spin–orbit coupling", "program": "dft", "known_error": "In our tests on 11 semiconductors with no atom heavier than tellurium, r²SCAN's split-off energies were typically 5% under the measured ones (in Carrier and Wei, arXiv:cond-mat/0403409), while its gaps are usually too narrow, and its spin splittings have had only one test against measurement (Sakano et al., arXiv:1205.3005)."}, "notes": ["The bands, and so the gap, were made self-consistent with spin–orbit coupling, with no atom moved.", "Coordinates of k are in the reciprocal axes of the conventional cell.", "The remaining notes are on the crystal's structure and ground state.", "In a crystal of molecules, the gap in r²SCAN+rVV10 was typically 35 to 45% narrower than by G₀W₀ in our tests."], "structure": {"cell": {"a": 9.927, "b": 5.481, "c": 13.647, "beta": 112.06}, "sites": [["C", "2a", 0.0191, 0, 0.3814], ["C", "2a", 0.0165, 0.219, 0.3291], ["C", "2a", 0.1039, 0.8702, 0.698], ["C", "2a", 0.0996, 0.4337, 0.5936], ["C", "2a", 0.1519, 0.395, 0.9031], ["C", "2a", 0.2198, 0.5858, 0.6198], ["C", "2a", 0.2223, 0.8065, 0.6715], ["C", "2a", 0.2978, 0.1558, 0.1867], ["C", "2a", 0.3054, 0.9669, 0.269], ["C", "2a", 0.3446, 0.9822, 0.6999], ["C", "2a", 0.3702, 0.7153, 0.9878], ["C", "2a", 0.4547, 0.6203, 0.3536], ["H", "2a", 0.0395, 0.3443, 0.8876], ["H", "2a", 0.1073, 0.2741, 0.3089], ["H", "2a", 0.1126, 0.8796, 0.4019], ["H", "2a", 0.107, 1.0405, 0.7388], ["H", "2a", 0.0983, 0.2624, 0.5539], ["H", "2a", 0.1747, 0.3952, 0.8309], ["H", "2a", 0.1804, 0.4394, 0.1179], ["H", "2a", 0.227, 0.2743, 0.962], ["H", "2a", 0.202, 0.8695, 0.2451], ["H", "2a", 0.3128, 0.5278, 0.6025], ["H", "2a", 0.3204, 0.0633, 0.343], ["H", "2a", 0.3911, 0.7068, 0.9149], ["H", "2a", 0.4063, 0.8895, 0.0273], ["H", "2a", 0.4006, 0.8537, 0.5765], ["H", "2a", 0.4218, 0.5652, 0.0412], ["H", "2a", 0.4847, 0.8185, 0.2388], ["O", "2a", 0.1595, 0.6821, 0.0612], ["O", "2a", 0.1804, 0.2897, 0.1632], ["O", "2a", 0.3676, 0.1298, 0.772], ["O", "2a", 0.3916, 0.1818, 0.1499], ["N", "2a", 0.4239, 0.8018, 0.2845], ["N", "2a", 0.4265, 0.9754, 0.6373], ["S", "2a", 0.1781, 0.699, 0.9555], ["S", "2a", 0.3586, 0.5567, 0.4288]], "relaxed_in": "r²SCAN+rVV10", "starting_structure": "a measured one from the Crystallography Open Database"}, "values": {"r²SCAN_gap_without_the_coupling_eV": 2.77, "r²SCAN_gap_with_the_coupling_eV": 2.77, "valence_top_at": "near k = (0.17, 0.33, 0.17)", "conduction_bottom_at": "Γ", "valence_spin_splitting_meV": 7, "conduction_spin_splitting_meV": 0, "conduction_spin_splitting_coefficient_α_eV_Å": "under 0.05"}, "ground_state": {"method": "r²SCAN+rVV10", "program": "dft", "energy_above_hull_meV_per_atom": 178, "magnetic_order": "none"}, "notes_on_the_results": {"notes": ["Without the coupling, neither edge is a threefold level that lies clear of the other bands, so no split-off energy is given.", "Spins at the valence edge: the band's two branches lie 7.0 meV apart. The edge is a valley away from the k-points at which time reversal makes them meet, so it has no linear coefficient. Of such points the band comes nearest to the edge at the zone-boundary point k = (0.5, 0.5, 0), 13 meV lower, near which its branches part by 2αk, with α of 0.12 eV Å along [0 1 0] and next to nothing across it.", "Spins at the conduction edge: the band's two branches lie within 1 meV of each other. Near Γ they have no splitting that is linear in k, or one with a coefficient under 0.05 eV Å.", "The remaining notes are on the crystal's structure and ground state.", "Its volume ends 8% smaller than in the measured structure from which it began. The calculation leaves out thermal and zero-point expansion."]}, "run_times": {"this_property": ["r²SCAN single point, 2 runs (72 atoms): 20 s (18 k-points) and 30 s (60 k-points) on 16 vCPUs (Intel Xeon).", "r²SCAN single point with band energies, 2 runs (72 atoms, 18 k-points): 39 s (bands at 28 k-points) and 74 s (bands at 67 k-points) on 16 vCPUs (Intel Xeon).", "r²SCAN+SOC single point with band energies (72 atoms, 18 k-points, with a search for the band edges over many further k-points): 4.1 min on 16 vCPUs (AMD EPYC).", "Together these used 1.8 vCPU-hours."]}}